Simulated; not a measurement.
{"formula": "Zr5Si2Te", "space_group": "I4/mcm", "property": "surface energy and work function", "of": {"face": "(1 1 0)", "terminations": ["half a plane of Zr, with Zr2Te2 at 0.85 Å beneath it as cut", "half a plane of Zr, with Si at 0.36 Å beneath it as cut"]}, "method": {"name": "r²SCAN on a slab", "program": "dft", "known_error": "In our r²SCAN tests, work functions were 0.2 eV too low on average and up to 0.7 (37 faces of 16 crystals), and five elements' mean surface energies within 21% of measurement; compounds' are untested."}, "notes": ["The surface stress is rough: in our test on one face of a metal, it went from 0.8 to 1.9 N/m with the mesh and the thickness.", "The cut leaves half of one plane on each side, and a face that ends in a whole plane can have very different values.", "The cut breaks 27.9 Zr–Zr (3.20 to 3.72 Å), 13.9 Zr–Si (2.75 to 2.77 Å) and 9.3 Zr–Te (2.98 Å) bonds per nm², for the two new faces together.", "The slab's two sides differ, so its energy and stress are their means, and any pair of numbers is in the order of the terminations.", "The slab is bare and stoichiometric. A learned potential (PET-OMat) chose its cut and starting positions, from which r²SCAN relaxed it, with its middle held. A reconstruction may have been missed, and no other thickness was tried.", "The values leave out spin–orbit coupling."], "values": {"mean_surface_energy_J_per_m2": 1.93, "work_function_eV": [3.21, 3.68], "mean_tensile_surface_stress_averaged_over_directions_N_per_m": 1.9, "outer_atoms_move_out_from_slab_middle_A": [{"Zr": -0.24}, {"Zr": -0.39}]}, "structure": {"cell": {"a": 7.035, "c": 12.981}, "sites": [["Zr", "4c", 0, 0, 0], ["Zr", "16l", 0.1649, 0.6649, 0.141], ["Si", "8h", 0.3712, 0.8712, 0], ["Te", "4a", 0, 0, 0.25]], "relaxed_in": "r²SCAN", "starting_structure": "a guess, made by putting other elements into another crystal's structure, and relaxing or resizing it with learned potentials", "slab": {"atoms": 96, "thickness_A": 14.9, "surface_cell": {"a": 8.18, "b": 16.35, "gamma": 74.9}}}, "ground_state": {"method": "r²SCAN", "program": "dft", "energy_above_hull_meV_per_atom": 0, "magnetic_order": "none"}, "notes_on_the_results": {"notes": ["Another cut of this face gives 1.93 J/m², as the mean of its two sides."]}, "run_times": {"this_property": ["The learned potential PET-OMat, first guess at the structure, which DFT may not use (16 atoms): 11 s on 4 vCPUs (Intel Xeon).", "The learned potential PET-OMat, screening and relaxations of candidate slabs, 3 runs (at most 112 atoms): from 50 s (1 face) to 2.9 min (13 faces) on 16 vCPUs, summing to 4.7 min.", "r²SCAN relaxation in a fixed cell, 7 runs (cell with vacuum): from 86 s (32 atoms, 36 k-points, 5 steps) to 8.7 min (96 atoms, 15 k-points, 6 steps) on 16 vCPUs (Intel Xeon), summing to 22 min.", "r²SCAN single point, 13 runs: from 35 s (16 atoms, 686 k-points) to 8.6 min (96 atoms, 28 k-points, cell with vacuum) on 16 vCPUs (Intel Xeon), summing to 31 min.", "Together these used 15 vCPU-hours.", "These runs were for 7 cuts of its faces together."]}}